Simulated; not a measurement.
{"material": "amorphous Ga₆₁Sn₂₉Ge₁₀ oxide", "family": "amorphous oxide semiconductors", "design": {"base": "Ga", "second": "Sn", "second_percent": 29, "third": "Ge", "third_percent": 10, "fourth": null, "fourth_percent": 0}, "nominal_atomic_percent": {"Ga": 22.63, "Ge": 3.71, "O": 62.89, "Sn": 10.76}, "method": "One cell of this glass, which learned potentials quenched from the melt and DFT then relaxed. One cell's values scatter about the glass's. Springs kept the hot anions from pairing. So fast a quench leaves more disorder than a real glass has, and the composition may really crystallise or unmix. VASP then calculated the cells in r²SCAN+rVV10 at one k-point, without spin. A cell counts as relaxed if no force is over 0.15 eV/Å. A learned potential proposes how the ions follow a strain or a field, and directions in which it slides are pinned. That can leave one cell's modulus a fifth too high. The moduli are Voigt's averages, an upper bound. Neighbours are counted within 1.32 times the cation's usual distance to its three nearest anions, and their means are over the cations. The mean bond length averages each kind of bond's median. The formation energy is from the elements' crystals and molecules, whose runs had their own cutoff and k-meshes, with no correction. The electrons' responses are plain r²SCAN's. The spectrum is of independent electrons on a finer mesh, with the empty bands raised by HSE06's shift. Tauc's line is fitted where α is 30,000 to 200,000 per cm, and no gap is given where it ends well below the cells' lowest transitions. The index is at 633 nm, from ε∞ in a finite field, with that spectrum's dispersion.", "check_against_measurements": {"summary": "Against measurements on dense films and bulk glasses of oxides and oxynitrides, this method's mean error, and its root-mean-square error in a change, were: density 1% low and 5% (45 cases); Young's modulus 18% low and 21% (29 cases); index 1% high and 3% (34 cases); dielectric constant κ 3% low and 37% (76 cases); Tauc gap 13% low and 23% (31 cases, and 1 with no value). Over amorphous materials of all sorts, they were 1% high and 2% for 50 bond lengths, and 1% high and 13% for 53 coordination numbers. No formation energy or thermal conductivity was compared.", "properties": {"density": {"bar": "met", "least_change_taken_as_resolved": "12%"}, "Young's modulus": {"bar": "missed, with an error in a change of 21% (23% among films), against a bar of 11% and 64% for predicting no change", "least_change_taken_as_resolved": "26%"}, "refractive index": {"bar": "missed, with an error in a change of 4.1% among films, against a bar of 3.5% and 19% for predicting no change", "least_change_taken_as_resolved": "7%"}, "dielectric constant κ": {"bar": "missed, with an error in a change of 37% (45% among films), against a bar of 15% and 90% for predicting no change", "least_change_taken_as_resolved": "57%"}, "mean bond length": {"bar": "missed, with an error in a change of 2.7% among films, against a bar of 2% and 22% for predicting no change", "least_change_taken_as_resolved": "4%"}, "mean coordination number": {"bar": "missed, with an error in a change of 13% (15% among films), against a bar of 10% and 69% for predicting no change", "least_change_taken_as_resolved": "17%"}}}, "atoms_in_the_cell": {"Ga": 22, "Ge": 4, "O": 63, "Sn": 11}, "density_g_per_cm3": 5.675, "youngs_modulus_gpa": 111.465, "mean_coordination": 5.0, "mean_bond_length_angstrom": 1.948, "formation_energy_ev_per_atom": -1.871, "static_dielectric_constant": 13.0, "refractive_index": 1.956, "bulk_modulus_gpa": 99.347, "shear_modulus_gpa": 42.447, "electronic_dielectric_constant": 3.686, "hse06_gap_between_levels_at_gamma_ev": 2.563, "failures": [], "structure_from_the_learned_potential": {"cubic_cell_side_angstrom": 10.675, "positions_angstrom": {"Ga": [[7.765, 2.468, 7.97], [2.305, 7.286, 7.24], [4.306, 5.525, 4.965], [2.188, 10.62, 7.035], [8.205, 10.179, 6.419], [8.342, 4.124, 10.426], [8.641, 7.02, 4.151], [4.892, 9.175, 7.558], [6.2, 5.094, 2.43], [9.722, 7.341, 7.286], [2.243, 0.092, 0.678], [8.515, 9.843, 3.562], [4.73, 1.813, 7.066], [10.073, 1.801, 5.21], [2.352, 0.625, 3.852], [0.405, 5.867, 9.578], [0.836, 8.666, 4.788], [0.238, 1.584, 1.902], [3.267, 5.379, 0.378], [9.259, 4.221, 2.87], [6.708, 6.628, 6.862], [6.218, 6.891, 10.215]], "Ge": [[5.348, 0.488, 10.353], [10.235, 3.993, 7.176], [0.188, 8.97, 10.182], [4.563, 7.681, 2.297]], "O": [[0.748, 3.523, 8.588], [1.871, 5.576, 3.598], [10.027, 2.152, 7.014], [9.743, 8.577, 4.333], [9.718, 10.313, 10.043], [3.173, 6.986, 1.473], [8.331, 3.311, 1.449], [7.108, 0.327, 0.098], [10.618, 7.681, 9.048], [6.931, 3.607, 9.339], [1.843, 9.307, 10.385], [4.613, 4.406, 1.533], [3.037, 8.974, 7.594], [5.742, 9.667, 9.147], [1.725, 8.244, 3.322], [1.393, 0.139, 2.349], [4.027, 10.663, 0.646], [9.083, 2.574, 9.453], [8.983, 3.109, 4.424], [7.913, 8.066, 2.74], [6.901, 0.216, 3.135], [3.161, 5.912, 6.323], [10.497, 8.055, 1.039], [1.008, 4.175, 6.075], [9.873, 6.076, 2.715], [4.431, 3.715, 7.541], [9.495, 5.518, 10.59], [0.173, 3.344, 2.524], [4.356, 8.979, 3.423], [1.877, 10.145, 5.258], [10.113, 5.6, 7.919], [2.044, 6.013, 8.575], [3.763, 3.798, 4.455], [8.396, 3.996, 6.932], [5.619, 7.947, 0.974], [4.201, 0.992, 3.926], [7.761, 5.271, 3.667], [7.148, 5.672, 0.905], [4.738, 5.761, 9.91], [7.829, 0.572, 7.913], [1.101, 1.884, 4.586], [2.543, 2.432, 2.508], [6.301, 3.275, 3.373], [1.386, 5.608, 0.505], [8.615, 8.847, 7.626], [6.482, 2.323, 6.438], [5.088, 1.66, 9.043], [9.208, 0.255, 5.092], [9.274, 0.695, 2.271], [5.421, 7.85, 6.503], [7.863, 8.088, 10.411], [3.067, 3.789, 9.899], [5.001, 10.664, 6.4], [7.01, 6.46, 8.607], [5.128, 6.339, 3.419], [2.893, 1.64, 7.096], [0.697, 7.731, 6.396], [0.993, 1.464, 0.165], [8.431, 6.72, 5.975], [7.206, 9.368, 5.095], [5.979, 5.248, 5.793], [0.723, 10.656, 8.091], [5.601, 1.989, 1.077]], "Sn": [[7.477, 1.514, 1.752], [0.079, 1.554, 9.037], [2.505, 4.22, 7.682], [1.206, 6.785, 2.168], [7.886, 9.738, 9.345], [8.729, 7.041, 1.166], [5.492, 10.177, 4.463], [1.732, 3.704, 3.96], [4.995, 3.748, 9.529], [4.464, 2.699, 2.703], [7.21, 3.8, 5.211]]}}, "structure_relaxed_by_dft": {"cubic_cell_side_angstrom": 10.659, "positions_angstrom": {"Ga": [[7.75, 2.468, 7.951], [2.307, 7.274, 7.254], [4.277, 5.525, 4.942], [2.188, 10.609, 7.034], [8.184, 10.162, 6.408], [8.324, 4.124, 10.4], [8.622, 7.023, 4.142], [4.889, 9.154, 7.552], [6.182, 5.098, 2.424], [9.707, 7.329, 7.285], [2.254, 0.1, 0.691], [8.519, 9.841, 3.542], [4.727, 1.816, 7.052], [10.059, 1.801, 5.2], [2.356, 0.609, 3.85], [0.408, 5.85, 9.573], [0.848, 8.642, 4.787], [0.248, 1.596, 1.902], [3.247, 5.355, 0.378], [9.242, 4.228, 2.864], [6.694, 6.612, 6.836], [6.197, 6.89, 10.189]], "Ge": [[5.349, 0.479, 10.345], [10.215, 3.985, 7.161], [0.209, 8.97, 10.166], [4.538, 7.69, 2.276]], "O": [[0.757, 3.514, 8.567], [1.915, 5.563, 3.581], [9.998, 2.136, 7.014], [9.739, 8.563, 4.321], [9.71, 10.313, 10.038], [3.157, 6.986, 1.442], [8.326, 3.311, 1.444], [7.113, 0.337, 0.108], [10.625, 7.673, 9.031], [6.913, 3.601, 9.312], [1.871, 9.292, 10.374], [4.587, 4.405, 1.547], [3.034, 8.966, 7.615], [5.739, 9.649, 9.145], [1.741, 8.234, 3.313], [1.379, 0.126, 2.352], [4.042, 10.634, 0.682], [9.074, 2.579, 9.442], [8.962, 3.1, 4.41], [7.899, 8.07, 2.72], [6.882, 0.236, 3.145], [3.143, 5.895, 6.319], [10.493, 8.044, 1.035], [0.991, 4.171, 6.044], [9.867, 6.076, 2.721], [4.443, 3.716, 7.54], [9.479, 5.519, 10.578], [0.179, 3.353, 2.536], [4.332, 8.979, 3.42], [1.897, 10.116, 5.262], [10.092, 5.586, 7.916], [2.058, 5.986, 8.586], [3.762, 3.773, 4.457], [8.376, 3.997, 6.906], [5.599, 7.965, 0.956], [4.205, 0.995, 3.923], [7.739, 5.273, 3.656], [7.132, 5.671, 0.896], [4.723, 5.739, 9.895], [7.811, 0.573, 7.906], [1.113, 1.871, 4.592], [2.534, 2.423, 2.493], [6.302, 3.252, 3.353], [1.366, 5.559, 0.527], [8.598, 8.832, 7.621], [6.475, 2.308, 6.406], [5.076, 1.644, 9.025], [9.187, 0.255, 5.076], [9.26, 0.698, 2.267], [5.387, 7.828, 6.472], [7.856, 8.077, 10.384], [3.054, 3.747, 9.895], [4.991, 10.649, 6.396], [6.99, 6.449, 8.586], [5.103, 6.346, 3.405], [2.878, 1.663, 7.086], [0.701, 7.709, 6.394], [1.006, 1.477, 0.161], [8.421, 6.707, 5.964], [7.192, 9.331, 5.082], [5.958, 5.233, 5.767], [0.719, 10.628, 8.09], [5.59, 2.004, 1.054]], "Sn": [[7.46, 1.527, 1.762], [0.079, 1.553, 9.025], [2.508, 4.199, 7.662], [1.207, 6.775, 2.167], [7.882, 9.732, 9.338], [8.719, 7.042, 1.159], [5.485, 10.157, 4.46], [1.733, 3.694, 3.962], [4.981, 3.725, 9.532], [4.456, 2.691, 2.695], [7.193, 3.791, 5.193]]}}, "run_times": ["melt and quench on the learned potential PET-MAD-S 1.6 (with VASP's single points, to correct its pressure), 6 runs (97 to 102 atoms): 2,417 to 4,539 s each on 16 vCPUs (AMD EPYC, Intel Xeon).", "r²SCAN+rVV10 relaxation in VASP, 6 runs (97 to 102 atoms): 725 to 2,841 s each on 16 vCPUs (AMD EPYC).", "r²SCAN response to a field in VASP, 4 runs (97 to 102 atoms): 2,376 to 3,998 s each on 16 vCPUs (AMD EPYC).", "r²SCAN+rVV10 force constants in VASP, 4 runs (97 to 102 atoms): 1,511 to 3,268 s each on 16 vCPUs (AMD EPYC).", "r²SCAN+rVV10 elastic constants in VASP, 6 runs (97 to 102 atoms): 1,911 to 3,007 s each on 16 vCPUs (AMD EPYC).", "HSE06 levels in VASP, 4 runs (97 to 102 atoms): 265 to 453 s each on 16 vCPUs (AMD EPYC, Intel Xeon).", "r²SCAN optical spectrum in VASP, 4 runs (97 to 102 atoms): 1,542 to 2,982 s each on 16 vCPUs (AMD EPYC)."]}